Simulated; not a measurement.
{"material": "Ag₃Sb on 3C-SiC(001)", "family": "contacts to silicon carbide", "design": {"semiconductor": "3C-SiC", "face": "(001)", "contact": "Ag3Sb"}, "name": "Ag₃Sb on 3C-SiC(001)", "semiconductor": "3C-SiC", "semiconductor_face": "(001)", "contact": "Ag3Sb", "contact_structure": "relaxed from COD 1510041", "contact_space_group": "Pmmn", "spin": "none, so any magnetic order is left out", "terminating_element": null, "segregated_element": null, "method": "Periodic cells of alternating semiconductor and contact, each with two interfaces and its own orientation of the contact, which takes the strain. The learned potential PET-MAD chose each cell's endings and arrangement. Our DFT code then relaxed all but the semiconductor's middle in r²SCAN (PAW, 480 eV). A barrier joins r²SCAN's Fermi level to the bulk's HSE06 band edges through the electrostatic potential in that middle, with spin–orbit coupling in the valence edge. It and the interface energy are means of the cell's two interfaces. The interface energy is against the bulk semiconductor and the strained contact, whose strain energy is the learned potential's, at the chemical potentials given, which are in the middle of any range that is left free, and against the pure element for any added atoms. That with no reservoir has each cell at the potentials that favour it least, of those that the two crystals allow. A relaxation has settled once its forces are under 0.12 eV/Å and the next step promises under 0.03 eV, or once they are under 0.35 eV/Å and two steps have gained under 0.03 eV.", "check_against_measurements": {"summary": "This method failed its comparison with measurements on such contacts. Against 8 published barriers of cleanly laid or reacted contacts on bare 6H-SiC, it was 0.39 eV off (root mean square), and 0.18 eV too high on average. Seven more, on oxygen-covered 3C-SiC, were 0.71 eV too low. Over all 15, the difference between two contacts was 0.51 eV off, which is worse than the 0.41 eV of predicting none, and had the right sign in only 12 of 23 pairs that differ by 0.2 eV or more. Most compounds, and interface energies, are unchecked. The calculated gaps are 0.11 to 0.14 eV under the measured ones in Hara's thesis (Kyoto University). So these values are this method's, and aren't known to be a real contact's.", "properties": {}}, "notes": ["with one cell, the barrier is that of the arrangement found, and another search could give a different one", "every interface is clean and at 0 K; the search lets the outer 3 to 4 Å of each crystal mix, which for a reactive metal can take up most or all of the contact, as that may be only 11 Å thick", "the search is short and can miss the lowest arrangement, and the barriers have no image lowering or band bending", "the k-mesh is shifted to leave out the zone's centre, so states at a band's very edge aren't sampled; a negative barrier means that the Fermi level lies in the band, and its size is rough", "VASP supplied the band edges' small steps from the k-mesh to the true extrema, and the spin–orbit shift"], "electron_barrier_eV": 0.09, "hole_barrier_eV": 2.13, "hse06_band_gap_eV": 2.22, "interface_energy_J_per_m2": 1.65, "interface_energy_with_no_reservoir_J_per_m2": 1.99, "values_are": "means over the cells", "cells_without_a_result": 0, "barrier_standard_error_eV": 0.27, "barrier_standard_error_is": "from the 0.27 eV by which such a contact's cells usually scatter", "chemical_potentials_against_the_elements_eV": {"Si": -0.36, "C": -0.36, "Ag": 0.04, "Sb": 0.04}, "cells": [{"contact_face": "(001)", "contact_strains_percent": [2.6, -5.5], "area_angstrom2": 56.9, "formula": "C54Ag34Sb10Si60", "electron_barrier_eV": 0.09, "hole_barrier_eV": 2.13, "interface_energy_J_per_m2": 1.65, "k_mesh": [4, 4, 1], "largest_force_eV_per_angstrom": 0.096, "relaxation_settled": true, "thickest_mixed_layer_angstrom": 0.0, "contact_atoms": 44, "contact_atoms_over_3.6_angstrom_from_the_semiconductors": 32, "structure_from_the_learned_potential": {"lattice_angstrom": [[6.157, 0.0, 0.0], [0.0, 9.236, 0.0], [0.021, 0.765, 36.926]], "species": ["Ag", "Ag", "Ag", "Ag", "Ag", "Ag", "Ag", "Ag", "Ag", "Sb", "Si", "Si", "Si", "Si", "Si", "Si", "C", "C", "C", "C", "C", "C", "Si", "Si", "Si", "Si", "Si", "Si", "C", "C", "C", "C", "C", "C", "Si", "Si", "Si", "Si", "Si", "Si", "C", "C", "C", "C", "C", "C", "Si", "Si", "Si", "Si", "Si", "Si", "C", "C", "C", "C", "C", "C", "Si", "Si", "Si", "Si", "Si", "Si", "C", "C", "C", "C", "C", "C", "Si", "Si", "Si", "Si", "Si", "Si", "C", "C", "C", "C", "C", "C", "Si", "Si", "Si", "Si", "Si", "Si", "C", "C", "C", "C", "C", "C", "Si", "Si", "Si", "Si", "Si", "Si", "C", "C", "C", "C", "C", "C", "Si", "Si", "Si", "Si", "Si", "Si", "C", "C", "C", "C", "C", "C", "Si", "Si", "Si", "Si", "Si", "Si", "Sb", "Ag", "Ag", "Ag", "Ag", "Ag", "Ag", "Ag", "Ag", "Ag", "Ag", "Ag", "Sb", "Sb", "Sb", "Sb", "Ag", "Ag", "Ag", "Ag", "Ag", "Ag", "Ag", "Ag", "Ag", "Ag", "Ag", "Ag", "Sb", "Sb", "Sb", "Sb", "Ag", "Ag"], "cartesian_positions_angstrom": [[1.515, 7.677, -14.809], [4.648, 7.676, -14.807], [4.683, 3.068, -14.179], [1.481, 3.07, -14.178], [3.083, 7.718, -12.492], [3.08, 4.638, -12.303], [3.08, 1.541, -12.288], [0.003, 1.401, -12.384], [0.002, 4.744, -12.384], [0.004, 7.703, -12.262], [1.463, 1.545, -10.361], [4.694, 1.545, -10.361], [4.684, 4.622, -10.365], [1.473, 4.622, -10.364], [4.368, 7.702, -10.284], [1.786, 7.702, -10.283], [4.62, 3.084, -9.276], [1.536, 3.084, -9.275], [4.612, 0.013, -9.26], [1.544, 0.014, -9.259], [1.544, 6.152, -9.261], [4.611, 6.152, -9.262], [-0.0, 3.084, -8.175], [6.157, -0.005, -8.176], [-0.001, 6.168, -8.178], [3.079, 3.083, -8.188], [3.078, 0.022, -8.155], [3.078, 6.144, -8.156], [-0.001, 1.54, -7.092], [-0.001, 4.625, -7.091], [-0.0, 7.698, -7.085], [3.078, 7.7, -7.086], [3.077, 4.61, -7.082], [3.078, 1.555, -7.082], [1.537, 1.543, -5.99], [4.619, 1.544, -5.99], [4.618, 7.699, -5.988], [1.539, 7.698, -5.988], [1.537, 4.617, -5.989], [4.618, 4.617, -5.989], [1.537, 3.08, -4.902], [1.539, 6.158, -4.904], [1.539, 0.003, -4.904], [4.619, 3.08, -4.902], [4.617, 6.158, -4.904], [4.617, 0.003, -4.904], [3.079, 0.0, -3.81], [3.079, 3.079, -3.81], [3.079, 6.157, -3.81], [6.157, 0.0, -3.81], [6.157, 3.079, -3.81], [6.157, 6.157, -3.81], [3.079, 1.539, -2.721], [3.079, 4.618, -2.721], [3.079, 7.696, -2.721], [6.157, 1.539, -2.721], [6.157, 4.618, -2.721], [6.157, 7.696, -2.721], [4.618, 7.696, -1.633], [4.618, 1.539, -1.633], [4.618, 4.618, -1.633], [1.539, 7.696, -1.633], [1.539, 1.539, -1.633], [1.539, 4.618, -1.633], [4.618, 0.0, -0.544], [4.618, 3.079, -0.544], [4.618, 6.157, -0.544], [1.539, 0.0, -0.544], [1.539, 3.079, -0.544], [1.539, 6.157, -0.544], [0.0, 6.157, 0.544], [0.0, 0.0, 0.544], [0.0, 3.079, 0.544], [3.079, 6.157, 0.544], [3.079, 0.0, 0.544], [3.079, 3.079, 0.544], [0.0, 7.696, 1.633], [0.0, 1.539, 1.633], [0.0, 4.618, 1.633], [3.079, 7.696, 1.633], [3.079, 1.539, 1.633], [3.079, 4.618, 1.633], [1.539, 4.618, 2.721], [1.539, 7.696, 2.721], [1.539, 1.539, 2.721], [4.618, 4.618, 2.721], [4.618, 7.696, 2.721], [4.618, 1.539, 2.721], [1.539, 6.157, 3.81], [1.539, 0.0, 3.81], [1.539, 3.079, 3.81], [4.618, 6.157, 3.81], [4.618, 0.0, 3.81], [4.618, 3.079, 3.81], [3.079, 3.074, 4.898], [3.079, 6.155, 4.89], [3.079, 0.001, 4.898], [6.157, 3.07, 4.899], [6.157, 6.154, 4.887], [6.157, 0.004, 4.899], [6.157, 4.614, 5.98], [6.157, 7.694, 5.979], [3.079, 4.617, 5.987], [3.079, 7.692, 5.987], [3.079, 1.537, 6.008], [0.0, 1.537, 6.02], [4.625, 7.686, 7.062], [4.625, 4.621, 7.062], [1.533, 7.686, 7.062], [1.533, 4.621, 7.062], [4.609, 1.535, 7.109], [1.55, 1.534, 7.108], [4.631, 6.154, 8.156], [1.526, 6.154, 8.156], [1.543, 9.21, 8.185], [4.614, 3.096, 8.183], [4.615, 9.21, 8.185], [1.542, 3.096, 8.182], [3.079, 6.151, 9.214], [3.078, 3.336, 9.234], [3.079, 8.966, 9.236], [6.158, 6.148, 9.26], [0.002, 9.183, 9.265], [6.158, 3.122, 9.263], [3.079, 1.534, 11.15], [6.162, 1.534, 11.152], [3.084, 7.574, 11.322], [0.004, 7.677, 11.272], [0.008, 4.621, 11.271], [3.089, 4.719, 11.32], [4.603, 6.146, 13.248], [1.566, 6.144, 13.245], [1.548, 1.519, 13.532], [4.615, 1.517, 13.529], [3.08, 8.368, 14.179], [3.083, 3.908, 14.166], [6.165, 8.406, 14.117], [6.163, 3.872, 14.086], [3.093, 1.532, 16.145], [3.091, 6.119, 16.187], [6.171, 1.527, 16.189], [6.17, 6.116, 16.049], [1.548, 8.431, 16.995], [1.54, 3.831, 17.055], [4.642, 8.43, 16.993], [4.648, 3.83, 17.055], [1.571, 1.53, 18.777], [1.561, 6.115, 18.757], [4.62, 1.531, 18.776], [4.63, 6.115, 18.756], [3.098, 8.433, 19.562], [3.097, 3.827, 19.761], [6.177, 8.442, 19.588], [6.176, 3.822, 19.646], [3.103, 1.601, 21.777], [3.102, 6.055, 21.759], [6.184, 1.637, 21.636], [6.182, 6.019, 21.618]]}, "structure_relaxed_in_r2scan": {"lattice_angstrom": [[6.157, 0.0, 0.0], [0.0, 9.236, 0.0], [0.02, 0.8, 36.876]], "species": ["Ag", "Ag", "Ag", "Ag", "Ag", "Ag", "Ag", "Ag", "Ag", "Sb", "Si", "Si", "Si", "Si", "Si", "Si", "C", "C", "C", "C", "C", "C", "Si", "Si", "Si", "Si", "Si", "Si", "C", "C", "C", "C", "C", "C", "Si", "Si", "Si", "Si", "Si", "Si", "C", "C", "C", "C", "C", "C", "Si", "Si", "Si", "Si", "Si", "Si", "C", "C", "C", "C", "C", "C", "Si", "Si", "Si", "Si", "Si", "Si", "C", "C", "C", "C", "C", "C", "Si", "Si", "Si", "Si", "Si", "Si", "C", "C", "C", "C", "C", "C", "Si", "Si", "Si", "Si", "Si", "Si", "C", "C", "C", "C", "C", "C", "Si", "Si", "Si", "Si", "Si", "Si", "C", "C", "C", "C", "C", "C", "Si", "Si", "Si", "Si", "Si", "Si", "C", "C", "C", "C", "C", "C", "Si", "Si", "Si", "Si", "Si", "Si", "Sb", "Ag", "Ag", "Ag", "Ag", "Ag", "Ag", "Ag", "Ag", "Ag", "Ag", "Ag", "Sb", "Sb", "Sb", "Sb", "Ag", "Ag", "Ag", "Ag", "Ag", "Ag", "Ag", "Ag", "Ag", "Ag", "Ag", "Ag", "Sb", "Sb", "Sb", "Sb", "Ag", "Ag"], "cartesian_positions_angstrom": [[1.559, 7.648, -14.778], [4.6, 7.648, -14.778], [4.67, 3.057, -14.21], [1.49, 3.057, -14.211], [3.081, 7.708, -12.415], [3.079, 4.65, -12.289], [3.079, 1.527, -12.271], [0.001, 1.415, -12.422], [0.001, 4.765, -12.459], [0.002, 7.711, -12.289], [1.429, 1.539, -10.36], [4.728, 1.539, -10.36], [4.744, 4.623, -10.369], [1.412, 4.623, -10.369], [4.449, 7.7, -10.285], [1.711, 7.699, -10.285], [4.62, 3.083, -9.28], [1.537, 3.083, -9.28], [4.618, 0.003, -9.255], [1.539, 0.003, -9.255], [1.539, 6.157, -9.261], [4.618, 6.157, -9.261], [-0.0, 3.082, -8.186], [6.157, -0.011, -8.169], [0.0, 6.171, -8.172], [3.078, 3.082, -8.209], [3.078, 0.019, -8.162], [3.079, 6.141, -8.166], [0.0, 1.539, -7.086], [0.0, 4.623, -7.086], [-0.0, 7.698, -7.067], [3.078, 7.697, -7.08], [3.079, 4.609, -7.082], [3.079, 1.553, -7.082], [1.538, 1.543, -5.993], [4.619, 1.543, -5.993], [4.616, 7.697, -5.985], [1.541, 7.697, -5.985], [1.538, 4.617, -5.993], [4.619, 4.617, -5.993], [1.538, 3.08, -4.899], [1.54, 6.156, -4.898], [1.54, 0.003, -4.898], [4.619, 3.08, -4.899], [4.617, 6.156, -4.898], [4.617, 0.003, -4.898], [3.079, 0.0, -3.81], [3.079, 3.079, -3.81], [3.079, 6.157, -3.81], [6.157, 0.0, -3.81], [6.157, 3.079, -3.81], [6.157, 6.157, -3.81], [3.079, 1.539, -2.721], [3.079, 4.618, -2.721], [3.079, 7.696, -2.721], [6.157, 1.539, -2.721], [6.157, 4.618, -2.721], [6.157, 7.696, -2.721], [4.618, 7.696, -1.633], [4.618, 1.539, -1.633], [4.618, 4.618, -1.633], [1.539, 7.696, -1.633], [1.539, 1.539, -1.633], [1.539, 4.618, -1.633], [4.618, 0.0, -0.544], [4.618, 3.079, -0.544], [4.618, 6.157, -0.544], [1.539, 0.0, -0.544], [1.539, 3.079, -0.544], [1.539, 6.157, -0.544], [0.0, 6.157, 0.544], [0.0, 0.0, 0.544], [0.0, 3.079, 0.544], [3.079, 6.157, 0.544], [3.079, 0.0, 0.544], [3.079, 3.079, 0.544], [0.0, 7.696, 1.633], [0.0, 1.539, 1.633], [0.0, 4.618, 1.633], [3.079, 7.696, 1.633], [3.079, 1.539, 1.633], [3.079, 4.618, 1.633], [1.539, 4.618, 2.721], [1.539, 7.696, 2.721], [1.539, 1.539, 2.721], [4.618, 4.618, 2.721], [4.618, 7.696, 2.721], [4.618, 1.539, 2.721], [1.539, 6.157, 3.81], [1.539, 0.0, 3.81], [1.539, 3.079, 3.81], [4.618, 6.157, 3.81], [4.618, 0.0, 3.81], [4.618, 3.079, 3.81], [3.079, 3.076, 4.903], [3.079, 6.156, 4.896], [3.079, -0.0, 4.902], [6.157, 3.072, 4.904], [6.157, 6.156, 4.894], [6.157, 0.005, 4.904], [6.158, 4.616, 5.982], [6.157, 7.696, 5.981], [3.079, 4.62, 5.987], [3.079, 7.692, 5.988], [3.079, 1.537, 6.0], [0.0, 1.538, 6.018], [4.626, 7.694, 7.071], [4.624, 4.616, 7.071], [1.532, 7.694, 7.071], [1.534, 4.616, 7.072], [4.606, 1.537, 7.109], [1.552, 1.537, 7.109], [4.633, 6.155, 8.156], [1.526, 6.155, 8.156], [1.541, 9.216, 8.185], [4.616, 3.093, 8.185], [4.617, 9.216, 8.185], [1.542, 3.093, 8.186], [3.08, 6.165, 9.207], [3.079, 3.286, 9.256], [3.079, 9.013, 9.249], [6.158, 6.15, 9.277], [0.001, 9.226, 9.298], [6.158, 3.082, 9.293], [3.082, 1.524, 11.238], [6.162, 1.539, 11.187], [3.08, 7.572, 11.305], [0.001, 7.67, 11.277], [0.001, 4.628, 11.275], [3.08, 4.746, 11.294], [4.596, 6.154, 13.227], [1.567, 6.153, 13.227], [1.5, 1.519, 13.59], [4.667, 1.519, 13.589], [3.082, 8.373, 14.161], [3.082, 3.912, 14.155], [6.164, 8.388, 14.214], [6.164, 3.903, 14.114], [3.093, 1.528, 16.049], [3.094, 6.121, 16.217], [6.172, 1.527, 16.264], [6.172, 6.102, 16.036], [1.565, 8.428, 16.997], [1.57, 3.825, 17.059], [4.624, 8.428, 16.999], [4.617, 3.824, 17.061], [1.572, 1.527, 18.794], [1.533, 6.116, 18.756], [4.617, 1.526, 18.794], [4.656, 6.117, 18.757], [3.095, 8.43, 19.512], [3.095, 3.827, 19.768], [6.175, 8.464, 19.646], [6.174, 3.804, 19.614], [3.1, 1.61, 21.684], [3.1, 6.061, 21.657], [6.179, 1.626, 21.602], [6.179, 6.052, 21.516]]}}], "notes_on_the_results": {"notes": ["the search could add or remove atoms at the chemical potentials given, as if from a reservoir, and the interface energy includes what that gained; had the two crystals been their only source, with pure elements left over, the same cells would give 1.99 J/m², or less if those elements reacted in turn"]}, "run_times": ["structure search with the learned potential PET-MAD (158 atoms): 857 s on 16 vCPUs (AMD EPYC).", "r²SCAN relaxation in our DFT code (158 atoms): 182 s on 16 vCPUs (Intel Xeon).", "r²SCAN single point in our DFT code (158 atoms): 607 s on 16 vCPUs (Intel Xeon)."]}